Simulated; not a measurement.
{"formula": "LaInO3", "space_group": "Pnma", "property": "a calculation that gave no result", "of": {"calculation": "a search for hops corrected by DFT", "settings": {"ion": "O", "by": "vacancy", "directions": 3}}, "method": {"name": "a search for hops corrected by DFT, for the crystal as relaxed in r²SCAN", "program": "UPET 0.3.1, and the DFT code"}, "notes": ["The remaining notes are on the crystal's structure and ground state.", "The gap in r²SCAN is typically 20 to 30% too narrow, by our tests."], "caution": "The crystal's structure or ground state is in some doubt; see the notes after the results.", "structure": {"cell": {"a": 5.949, "b": 8.252, "c": 5.734}, "sites": [["La", "4c", 0.0533, 0.25, 0.4845], ["In", "4a", 0, 0, 0], ["O", "4c", 0.4552, 0.25, 0.6129], ["O", "8d", 0.1984, 0.5598, 0.6961]], "relaxed_in": "r²SCAN", "starting_structure": "a measured one from the Crystallography Open Database"}, "ground_state": {"method": "r²SCAN", "program": "dft", "energy_above_hull_meV_per_atom": 0, "magnetic_order": "none"}, "notes_on_the_results": {"notes": ["No barrier is given for O by vacancies in all three directions, since one candidate hop's saddle wasn't reached or wasn't sought, and the learned potential's rough energy halfway along it leaves open that this hop gives a lower path. The search ran in the learned potential PET-MAD, in a supercell of 80 atoms that repeats every 11.5 Å, with the crystal's lattice held. The vacancy is made by removing O²⁻, against a uniform background charge. As the potential relaxes it in this supercell, without DFT, the vacancy is lowest at O2. It is 0.13 eV higher at O1. In r²SCAN, O1 is the lowest, and O2 is as low. As DFT relaxed O2, an atom moved 0.8 Å, so its energy may be another form's. Energies are counted from the vacancy's lowest form, and the potential's values, in the same supercell, are in brackets. Those come from structures that the potential relaxed and DFT didn't. The vacancy's hops calculated in r²SCAN are one from O2 to O1, of 3.02 Å, with its saddle at 0.53 eV (2.11); one from O2 to O1, of 3.00 Å, at 0.54 eV (2.06); one from O2 to O2, of 3.04 Å in the ac plane, at 0.57 eV (2.12). The potential's own energies, on structures that it relaxed and DFT didn't, give 2.12 eV in this supercell. Taken as they stand, DFT's give a path in all three directions at 0.57 eV. That figure fails a check, so it may be far off, and doesn't count as a value. The potential's own figures are also in doubt, since the search failed to reach the saddle of a hop that may decide the barrier. Within one search, any second potential only recalculates the energies, with no atom moved, and its figures aren't given here.", "The remaining notes are on the crystal's structure and ground state.", "Only estimates put some other structures of this formula higher, so one may still be lower. They rest partly on a stored DFT result in the DFT code's r²SCAN, and partly on structures that a learned potential relaxed, and DFT didn't."]}, "run_times": {"this_calculation": ["The learned potential PET-MAD, relaxations and nudged elastic bands for a vacancy's hops (79 atoms, at least 7 paths, minima and saddles relaxed again with 319 atoms): 17 min on 16 vCPUs (AMD EPYC).", "The learned potential PET-MAD, finite-difference Hessian to precondition DFT's steps, 5 runs (79 atoms): 56 to 59 s each on 4 vCPUs (Intel Xeon), summing to 4.8 min.", "r²SCAN single point, 25 runs (79 atoms, 1 k-point, charged cell): 45 to 64 s each on 4 vCPUs (AMD EPYC), summing to 22 min.", "Together these used 6.2 vCPU-hours."]}}